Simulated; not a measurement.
{"formula": "BaSr2Ga2Si2", "space_group": "Immm", "property": "orbital make-up of the electronic states", "method": {"name": "r²SCAN, with Löwdin's projections of the states", "program": "our DFT code", "known_error": "In our tests on 61 crystals, our DFT code and VASP agreed within 0.05 eV on a centre and 1 point on a share nine times in ten, but another choice of orbitals often changes a share by 10 to 60% of itself, and typically moves a centre by 0.1 eV, or by 0.3 for an early metal's d and 0.7 for a metal's p."}, "notes": ["Our DFT code projects the states on free atoms' orbitals, made orthogonal by Löwdin's method, and our own script averages over energy, so counts and shares are approximate.", "A shell's centre is the mean energy of the middle 80% of its filled states, over all its element's atoms, and its marks are the means around their 10% and 90% points. Its count includes its share of the bonds, so a formally empty shell has one too.", "Energies are from the Fermi level, and states are counted down to −17 eV. A shell may have gaps between its marks, so its centre is a mean and needn't be a level. Weight in a distant band can pull a mark far out, and the centre too.", "Densities of states are of both spins, and are converged to about 5%, except beside narrow peaks and in dips. Those at the Fermi level are averaged over about 0.1 eV, so beside a steep edge they take in its tail.", "The rest of the states lies in shells that aren't named, such as most elements' outer s, or in no orbital, as between the atoms. Most metals' empty p shells aren't projected on, so their neighbours' counts and shares take in part of that weight.", "The empty d shells of Ba and Sr are projected on for the shares, and not for the counts.", "The d shells of Ba and Sr are wide enough to take in part of the neighbours' states, so their weight at the Fermi level can be too high.", "These states are calculated without spin–orbit coupling, which would split Ba 5p."], "structure": {"cell": {"a": 4.208, "b": 4.945, "c": 19.006}, "sites": [["Ba", "2a", 0, 0, 0], ["Sr", "4j", 0.5, 0, 0.1841], ["Ga", "4i", 0, 0, 0.4336], ["Si", "4j", 0.5, 0, 0.361]], "relaxed_in": "r²SCAN", "starting_structure": "a calculated one, made by putting other elements into a structure from the Materials Project or the Crystallography Open Database and relaxing it with the learned potential PET-OMat"}, "values": {"filled_shells": {"Ba 5p": {"electrons_per_atom": 6.0, "centre_eV": -13.47, "lower_mark_eV": -13.7, "upper_mark_eV": -12.6}, "Ga 4s": {"electrons_per_atom": 1.2, "centre_eV": -6.64, "lower_mark_eV": -8.9, "upper_mark_eV": -3.3}, "Ga 4p": {"electrons_per_atom": 2.6, "centre_eV": -2.63, "lower_mark_eV": -8.0, "upper_mark_eV": -0.4}, "Si 3p": {"electrons_per_atom": 3.6, "centre_eV": -1.89, "lower_mark_eV": -4.7, "upper_mark_eV": -0.8}}, "states_at_the_fermi_level_per_eV_per_atom": 0.27, "mean_states_per_eV_per_atom_in_ranges_from_the_fermi_level": {"−1.5 to 0 eV": 0.56, "−0.3 to 0 eV": 0.37, "0 to 0.3 eV": 0.25, "0 to 1.5 eV": 0.46}, "shares_at_the_fermi_level_percent": {"Sr 4d": 29, "Ba 5d": 26, "Ga 4p": 22, "Si 3p": 16, "Ga 4s": 3, "the rest": 5}, "states_at_the_fermi_level_per_eV_per_atom_of_its_element": {"Ba 5d": 0.5, "Sr 4d": 0.28, "Ga 4s": 0.028, "Ga 4p": 0.21, "Si 3p": 0.15}}, "ground_state": {"method": "r²SCAN", "program": "our DFT code", "energy_above_hull_meV_per_atom": 5, "magnetic_order": "none"}, "notes_on_the_results": {"notes": ["Within 1.5 eV of the Fermi level the density of states, per eV and atom and averaged over about 0.1 eV, is highest (0.91) at −1.20 eV. It stays above half of that from −2.48 to −0.93 eV, which reaches beyond those 1.5 eV. Within 1.5 eV of the Fermi level it is lowest (0.25) at +0.15 eV."]}, "run_times": {"this_property": ["Our DFT code, r²SCAN single point with density of states, 2 runs (7 atoms, 9×9×9 k-mesh, 16×16×16 k-mesh for the density of states): 36 s each on 16 vCPUs.", "Of these, the runs added for the analysis of the shells (methods run: r²SCAN) used 9.6 vCPU-minutes.", "Of these, the runs added for the analysis of the Fermi level (methods run: r²SCAN) used 9.6 vCPU-minutes.", "A calculation may also rest on runs that weren't added for it."]}}